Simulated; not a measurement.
{"formula": "FeRuIrSi", "space_group": "F-43m", "property": "Mössbauer parameters", "of": {"nucleus": "99Ru"}, "method": {"name": "r²SCAN", "program": "dft", "known_error": "In our tests its isomer shifts missed 11 measured ones by 0.06 mm/s on average, of a range of 1.9."}, "notes": ["The parameters are for atoms at rest. Velocities are for the γ ray of 89.4 keV.", "The hyperfine field rests on the calculated magnetic order, leaves out its orbital and dipolar parts, which can be as large, and isn't given as a value. In our tests on two oxides, with parallel spins, it was 0.9 and 2.9 times the measured one.", "The isomer shift is against Ru metal, from the density at the nucleus by a straight line that is fitted to the measured shifts of 11 sites. Four of those are complex ions, which we calculated in salts of our own choice.", "The values leave out spin–orbit coupling.", "The remaining notes are on the crystal's structure and ground state.", "r²SCAN puts the magnetic metals Cr, Fe and Co too low in energy beside many of their compounds, so one that has been made can seem unstable, most of all where that element is among its competing phases.", "The magnetic orders were compared without spin–orbit coupling, which is strong on Ru, and can change which is lowest.", "r²SCAN can give a metal moments that are too large, or that the real one lacks, and can choose the wrong order."], "structure": {"cell": {"a": 5.911}, "sites": [["Fe", "4a", 0, 0, 0], ["Ru", "4c", 0.25, 0.25, 0.25], ["Ir", "4d", 0.75, 0.75, 0.75], ["Si", "4b", 0.5, 0.5, 0.5]], "relaxed_in": "r²SCAN", "starting_structure": "a calculated one from the Alexandria database"}, "values": {"sites": {"Ru": {"isomer_shift_mm_per_s": -0.5, "quadrupole_coupling_mm_per_s": 0, "contact_hyperfine_field_T": null}}}, "ground_state": {"method": "r²SCAN", "program": "dft", "energy_above_hull_meV_per_atom": 28, "magnetic_order": "ferromagnetic"}, "notes_on_the_results": {"notes": ["At Ru the calculation gives a contact hyperfine field of −34.2 T, counted as positive along the crystal's net spin moment.", "By Löwdin's projections, Ru's d orbitals hold 7.60 electrons. These counts move charge from anions to cations, so they compare only between sites with like neighbours, and to about 0.03 electron."]}, "run_times": {"this_property": ["r²SCAN single point with electric field gradients (4 atoms, 27×27×27 k-mesh, spin-polarised): 55 s on 16 vCPUs (AMD EPYC).", "r²SCAN single point with electric field gradients (4 atoms, 20×20×20 k-mesh, spin-polarised): 63 s on 4 vCPUs (AMD EPYC).", "r²SCAN single point (4 atoms, 16×16×16 k-mesh, spin-polarised): 50 s on 4 vCPUs (AMD EPYC).", "Together these used 22 vCPU-minutes."]}}